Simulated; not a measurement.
{"material": "amorphous SiO₂/largely crystalline HfO₂ with an oxide layer of 75% Yb and 25% Ti", "family": "dipole layers between amorphous silica and largely crystalline hafnia", "design": {"dopant": "Ti", "codopant": "Yb", "share": 75}, "added_cations_1e14_per_cm2": {"Ti": 1.81, "Yb": 5.44}, "method": "Learned potentials made this structure. NEP89 quenched the two films, and PET-MAD relaxed them, and then, with every mass set to 25 u, melted the middle of the stack at 5000 K, held it at 3200 K for 4.5 ps, cooled it to 1400 K in 9 ps and then to 100 K, and relaxed it. r²SCAN in VASP at 420 eV (PAW, Γ point, dipole correction) then relaxed it for up to 12 steps, towards 0.12 eV/Å. Atoms tagged 0 stayed where the potentials put them, and those tagged 2 moved as one body. A threshold shift is the vacuum step of a blank, which is the same stack with a layer of HfO₂, less this stack's. The learned potential is poor for open 4f shells, so it melted Lu in place of Yb, and only the DFT relaxation tells the two apart. There Yb is trivalent, with its 4f electrons held in the core, so their levels are left out of the gap. Our DFT code has no PAW file of Eu, Gd or Yb with 4f in the core, so VASP calculated these cells. The undoped ones are our DFT code's.", "check_against_measurements": "This method missed its check: for six elements, differences between mean shifts were 0.32 V off, where 0.25 was allowed and predicting no change gives 0.44. That supports a large change's direction, and not its size. The other quantities are unchecked. Measured with Ti alone, in other stacks: about +0.25 V for 1 nm of its oxide (Maeng et al., Applied Physics Letters 96, 082905, 2010). No measured shift was compared for Yb.", "limits": "There is no silicon channel, gate metal or fixed charge, and the layer was put at the interface by hand. The potentials have no explicit long-range electrostatics. PET-MAD's energies favour large dipoles more than r²SCAN's do, so it probably exaggerates differences between layers. The slab's free faces can set its gap. The melt's height is fixed by an assumed volume for each oxide, which the added thickness mostly repeats.", "note": "This is one small glass. Its step scatters from glass to glass by 0.6 to 1.2 V, depending on the layer, so only the mean of many is a prediction. A state's shares are of its weight inside VASP's PAW spheres, and another division would give other shares.", "zero_of_the_shifts": "The blank only adds HfO₂ to HfO₂, which should shift nothing, yet its vacuum step lies 0.26 ± 0.05 V from that of the stack with no layer, for an unknown cause. So the zero of these shifts is unsure by about that much, and those from the blank were mostly more negative than the measured ones. This layer's mean shift is negative from the blank and positive from the stack with no layer, so the calculation doesn't show which way it moves a threshold.", "threshold_shift_of_all_cells_V": {"mean": -0.137, "standard_error": 0.068, "cells": 126, "mean_from_the_stack_with_no_layer": 0.123}, "r2SCAN": {"vacuum_step_hafnia_less_silica_eV": -1.907, "slab_gap_eV": 2.675, "highest_filled_state_shares": {"Si": 0.0, "O": 0.9, "Hf": 0.0, "Ti": 0.0, "Yb": 0.09}, "lowest_empty_state_shares": {"Si": 0.0, "O": 0.09, "Hf": 0.07, "Ti": 0.84, "Yb": 0.01}, "threshold_shift_V": 0.291, "largest_force_left_eV_per_angstrom": 0.18, "dopants": {"Ti": {"effective_coordination_number": 4.82, "oxygen_bond_angstrom": 1.887, "share_of_its_oxygens_on_Si": 0.3, "share_of_its_oxygens_on_Hf": 0.7}, "Yb": {"effective_coordination_number": 4.99, "oxygen_bond_angstrom": 2.199, "share_of_its_oxygens_on_Si": 0.68, "share_of_its_oxygens_on_Hf": 0.27}}, "Si_O_Si_bridges": 38, "oxygens_on_one_Si": 20, "O_O_bonds": 0}, "structure_from_the_learned_potentials": {"cell_angstrom": [10.5, 10.5, 29.0], "elements": "Si O Si O O O O O O Si O O O O Si Si O Si O Si O O O O Si O Si Si O O Si O O Si Si Si O O O Si O Si O O O Si Si Si Si O O O O O O O O O O O Si Si O O Si O O Si O O O O Hf O O O O O O O O O O O Hf Hf Hf O Hf O O O O O Hf Hf O O Hf O Hf O O O Hf O O O O Hf Hf O O Hf O O O O Hf Hf O O Hf Hf O O Hf O O Hf O O O Hf Hf O O O Hf O Hf O Hf O O O Ti O Yb Yb Yb O O O Yb O O O O Yb O Ti O Yb O", "tags": "111010101100101011100001100001100000100110101101111001101110001000011100111121222112111212221112212122221211222122212111211211122111122112212222111111111111111111111", "positions_angstrom": [[6.009, 9.786, 10.62], [10.326, 0.89, 10.302], [3.631, 7.039, 14.247], [9.895, 1.526, 6.206], [8.036, 7.484, 12.019], [2.95, 8.216, 5.483], [6.258, 9.702, 12.207], [3.954, 6.67, 8.908], [0.54, 2.605, 14.763], [4.708, 3.36, 14.808], [7.539, 0.433, 5.437], [5.524, 9.154, 5.408], [0.963, 7.295, 11.898], [8.316, 4.594, 7.849], [9.312, 9.845, 15.561], [4.426, 3.384, 8.731], [2.206, 1.886, 10.514], [6.954, 5.333, 8.511], [8.948, 1.018, 15.583], [0.412, 2.685, 6.748], [1.203, 8.597, 7.395], [1.874, 0.763, 8.373], [1.94, 2.366, 6.332], [7.234, 5.728, 10.04], [8.214, 6.066, 11.294], [10.326, 4.081, 6.184], [7.068, 9.426, 5.879], [8.041, 10.284, 8.478], [0.317, 2.795, 8.377], [5.671, 8.392, 9.881], [1.28, 8.292, 13.112], [9.375, 7.399, 7.429], [2.1, 6.208, 6.978], [9.219, 7.242, 5.811], [4.06, 9.236, 6.138], [2.875, 1.327, 7.183], [5.607, 4.261, 13.831], [3.12, 4.274, 8.403], [8.546, 5.795, 5.486], [9.497, 2.182, 14.474], [3.7, 1.016, 12.386], [1.636, 7.568, 6.205], [6.306, 6.734, 7.862], [5.764, 4.244, 8.378], [9.4, 1.584, 13.01], [3.795, 1.511, 10.839], [8.265, 1.59, 6.314], [5.124, 7.706, 8.523], [0.441, 6.767, 10.49], [4.528, 2.877, 10.287], [7.553, 10.203, 10.035], [0.289, 7.352, 5.278], [3.415, 0.221, 6.139], [7.995, 4.846, 12.358], [0.892, 9.842, 12.793], [9.588, 9.929, 8.142], [8.325, 3.273, 14.908], [4.794, 0.317, 10.228], [0.325, 9.672, 16.181], [7.849, 1.303, 7.893], [10.303, 8.498, 8.192], [2.657, 5.803, 8.452], [1.524, 6.018, 9.576], [7.112, 9.356, 7.511], [8.732, 4.411, 6.305], [4.313, 8.902, 7.689], [8.168, 8.371, 5.277], [0.953, 1.613, 9.431], [0.679, 7.666, 14.468], [10.448, 8.146, 9.752], [4.19, 2.051, 7.829], [7.878, 3.098, 5.812], [7.204, 2.042, 16.493], [7.648, 3.187, 20.03], [0.88, 5.917, 19.996], [10.389, 7.831, 17.826], [0.726, 4.285, 23.722], [8.679, 2.83, 17.738], [4.227, 4.286, 23.722], [0.727, 9.534, 23.722], [9.479, 1.876, 21.713], [4.223, 0.838, 20.041], [5.674, 2.149, 15.279], [7.727, 9.533, 23.722], [7.506, 9.763, 18.326], [4.239, 4.685, 18.061], [6.091, 7.199, 19.59], [4.228, 9.534, 23.722], [2.372, 7.326, 19.616], [5.978, 9.851, 21.902], [5.976, 1.878, 21.713], [9.478, 9.851, 21.902], [7.948, 8.307, 19.585], [2.429, 8.575, 17.972], [1.256, 7.486, 16.333], [2.477, 8.384, 23.293], [4.224, 7.094, 23.66], [2.918, 8.219, 13.231], [9.478, 3.134, 23.295], [9.704, 5.793, 10.693], [4.228, 5.719, 22.192], [7.73, 4.284, 23.723], [7.73, 7.092, 23.663], [4.229, 1.844, 23.669], [9.618, 7.129, 19.556], [2.477, 4.603, 21.904], [4.233, 6.369, 20.008], [0.728, 8.538, 20.008], [9.478, 4.598, 21.9], [5.978, 3.134, 23.296], [9.478, 8.383, 23.293], [7.549, 0.637, 20.027], [0.728, 7.092, 23.666], [4.229, 0.472, 22.197], [2.472, 7.13, 21.709], [6.141, 3.298, 17.798], [0.728, 1.843, 23.668], [3.124, 10.493, 15.011], [7.702, 4.502, 18.574], [0.774, 9.877, 18.383], [2.479, 1.881, 21.714], [6.25, 0.788, 17.772], [9.373, 1.918, 19.549], [2.478, 3.136, 23.297], [2.269, 3.53, 17.696], [2.307, 0.682, 17.984], [2.419, 2.016, 19.41], [5.979, 4.601, 21.904], [5.978, 7.127, 21.71], [5.859, 1.952, 19.588], [7.735, 5.929, 20.095], [0.741, 5.505, 16.501], [3.31, 7.679, 15.765], [7.729, 0.469, 22.195], [0.727, 5.721, 22.193], [4.182, 3.317, 19.506], [6.034, 5.774, 18.159], [7.728, 1.842, 23.664], [0.729, 0.471, 22.196], [4.238, 4.291, 16.105], [7.73, 5.718, 22.193], [9.481, 7.126, 21.711], [5.978, 8.384, 23.292], [2.479, 9.855, 21.905], [5.692, 9.478, 15.213], [5.642, 8.729, 18.398], [0.9, 4.774, 18.319], [7.591, 6.193, 14.847], [7.148, 8.099, 13.959], [2.009, 4.159, 15.42], [4.154, 9.588, 16.686], [0.515, 3.215, 19.388], [3.276, 2.834, 14.29], [2.806, 5.682, 14.196], [4.534, 9.755, 13.525], [9.527, 5.368, 18.399], [2.562, 5.937, 18.145], [8.942, 9.422, 14.044], [0.738, 0.771, 20.039], [2.011, 1.149, 13.754], [5.119, 7.33, 13.749], [7.375, 4.708, 14.006], [9.395, 0.252, 18.339], [9.444, 10.344, 11.904], [8.165, 9.215, 16.525]]}, "structure_after_r2SCAN": {"cell_angstrom": [10.5, 10.5, 29.0], "elements": "Si O Si O O O O O O Si O O O O Si Si O Si O Si O O O O Si O Si Si O O Si O O Si Si Si O O O Si O Si O O O Si Si Si Si O O O O O O O O O O O Si Si O O Si O O Si O O O O Hf O O O O O O O O O O O Hf Hf Hf O Hf O O O O O Hf Hf O O Hf O Hf O O O Hf O O O O Hf Hf O O Hf O O O O Hf Hf O O Hf Hf O O Hf O O Hf O O O Hf Hf O O O Hf O Hf O Hf O O O Ti O Yb Yb Yb O O O Yb O O O O Yb O Ti O Yb O", "tags": "111010101100101011100001100001100000100110101101111001101110001000011100111121222112111212221112212122221211222122212111211211122111122112212222111111111111111111111", "positions_angstrom": [[6.003, 9.787, 10.597], [10.32, 0.898, 10.283], [3.625, 7.132, 14.176], [9.895, 1.526, 6.206], [8.045, 7.521, 11.985], [2.95, 8.216, 5.483], [6.264, 9.716, 12.185], [3.954, 6.67, 8.908], [0.477, 2.677, 14.719], [4.628, 3.452, 14.664], [7.539, 0.433, 5.437], [5.524, 9.154, 5.408], [0.947, 7.265, 11.911], [8.316, 4.594, 7.849], [9.279, 9.949, 15.498], [4.426, 3.384, 8.731], [2.199, 1.905, 10.5], [6.945, 5.343, 8.482], [8.858, 1.106, 15.503], [0.412, 2.685, 6.748], [1.203, 8.597, 7.395], [1.874, 0.763, 8.373], [1.94, 2.366, 6.332], [7.215, 5.797, 9.997], [8.207, 6.108, 11.239], [10.326, 4.081, 6.184], [7.068, 9.426, 5.879], [8.041, 10.284, 8.478], [0.317, 2.795, 8.377], [5.674, 8.392, 9.864], [1.271, 8.348, 13.05], [9.375, 7.399, 7.429], [2.1, 6.208, 6.978], [9.219, 7.242, 5.811], [4.06, 9.236, 6.138], [2.875, 1.327, 7.183], [5.519, 4.365, 13.692], [3.12, 4.274, 8.403], [8.546, 5.795, 5.486], [9.442, 2.251, 14.399], [3.683, 1.055, 12.358], [1.636, 7.568, 6.205], [6.29, 6.736, 7.814], [5.764, 4.244, 8.378], [9.405, 1.626, 12.944], [3.787, 1.526, 10.811], [8.265, 1.59, 6.314], [5.121, 7.7, 8.509], [0.446, 6.773, 10.48], [4.535, 2.885, 10.287], [7.544, 10.213, 10.03], [0.289, 7.352, 5.278], [3.415, 0.221, 6.139], [7.984, 4.873, 12.283], [0.867, 9.879, 12.678], [9.588, 9.929, 8.142], [8.26, 3.34, 14.799], [4.785, 0.319, 10.22], [0.297, 9.863, 16.105], [7.849, 1.303, 7.893], [10.303, 8.498, 8.192], [2.657, 5.803, 8.452], [1.537, 6.025, 9.585], [7.112, 9.356, 7.511], [8.732, 4.411, 6.305], [4.313, 8.902, 7.689], [8.168, 8.371, 5.277], [0.948, 1.621, 9.42], [0.691, 7.8, 14.448], [10.467, 8.159, 9.754], [4.19, 2.051, 7.829], [7.878, 3.098, 5.812], [7.134, 2.201, 16.366], [7.588, 3.361, 19.88], [0.843, 6.096, 19.854], [10.427, 7.936, 17.689], [0.681, 4.491, 23.552], [8.627, 2.979, 17.613], [4.182, 4.492, 23.552], [0.682, 9.74, 23.552], [9.434, 2.082, 21.543], [4.186, 1.016, 19.896], [5.606, 2.259, 15.162], [7.682, 9.739, 23.552], [7.465, 9.926, 18.208], [4.197, 4.836, 17.901], [6.042, 7.354, 19.432], [4.183, 9.74, 23.552], [2.325, 7.502, 19.462], [5.933, 10.057, 21.732], [5.931, 2.084, 21.543], [9.433, 10.057, 21.732], [7.911, 8.447, 19.415], [2.417, 8.756, 17.853], [1.318, 7.541, 16.267], [2.432, 8.59, 23.123], [4.179, 7.3, 23.49], [2.911, 8.3, 13.154], [9.433, 3.34, 23.125], [9.692, 5.814, 10.645], [4.183, 5.925, 22.022], [7.684, 4.491, 23.553], [7.685, 7.298, 23.493], [4.184, 2.05, 23.499], [9.578, 7.303, 19.398], [2.432, 4.809, 21.734], [4.177, 6.536, 19.857], [0.68, 8.714, 19.854], [9.433, 4.804, 21.73], [5.933, 3.34, 23.126], [9.433, 8.589, 23.124], [7.508, 0.813, 19.884], [0.682, 7.298, 23.496], [4.184, 0.678, 22.027], [2.427, 7.336, 21.539], [6.1, 3.469, 17.644], [0.683, 2.049, 23.498], [3.072, 10.582, 14.911], [7.648, 4.666, 18.432], [0.756, 10.051, 18.228], [2.434, 2.087, 21.544], [6.213, 0.948, 17.652], [9.323, 2.079, 19.383], [2.432, 3.342, 23.127], [2.252, 3.696, 17.618], [2.283, 0.859, 17.854], [2.378, 2.197, 19.258], [5.934, 4.808, 21.734], [5.933, 7.333, 21.54], [5.817, 2.126, 19.433], [7.672, 6.094, 19.943], [0.689, 5.591, 16.381], [3.343, 7.819, 15.68], [7.684, 0.675, 22.025], [0.682, 5.927, 22.023], [4.163, 3.485, 19.351], [5.973, 5.931, 18.016], [7.683, 2.048, 23.494], [0.684, 0.677, 22.026], [4.169, 4.372, 15.978], [7.685, 5.924, 22.023], [9.436, 7.333, 21.541], [5.932, 8.59, 23.122], [2.434, 10.061, 21.735], [5.685, 9.585, 15.161], [5.603, 8.905, 18.298], [0.834, 4.943, 18.198], [7.548, 6.25, 14.788], [7.132, 8.163, 13.914], [1.943, 4.225, 15.319], [4.136, 9.763, 16.598], [0.454, 3.372, 19.24], [3.192, 2.927, 14.151], [2.742, 5.807, 14.179], [4.518, 9.833, 13.468], [9.466, 5.532, 18.285], [2.513, 6.14, 17.953], [8.925, 9.497, 13.985], [0.707, 0.957, 19.884], [1.941, 1.208, 13.65], [5.115, 7.394, 13.676], [7.302, 4.771, 13.908], [9.356, 0.39, 18.236], [9.386, 10.367, 11.85], [8.158, 9.281, 16.466]]}, "run_times": ["melt and quench of 2 cells with the learned potential PET-MAD, 64 runs (165 atoms): 2,220 to 6,643 s each on 4 vCPUs (AMD EPYC, Intel Xeon).", "r²SCAN relaxation in VASP, 127 runs (165 atoms): 1,233 to 15,288 s each on 16 vCPUs (AMD EPYC, Intel Xeon).", "HSE06 single point in VASP, 4 runs (165 atoms): 1,239 to 1,842 s each on 16 vCPUs (AMD EPYC, Intel Xeon)."]}